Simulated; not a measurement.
{"formula": "Ag6SbAsS6", "space_group": "R3", "property": "band gap under pressure", "method": {"name": "r²SCAN, from cells of slightly less and more volume with the shape and atoms relaxed, at 0 K", "program": "dft", "known_error": "In our tests of r²SCAN on nine mostly stiff crystals without moments, the gap's dE/d ln V was on average 1.0 eV from the measured one and its dE/dP 7 meV per GPa, though a soft crystal's error per GPa can be many times that."}, "notes": ["The slopes leave out spin–orbit coupling, which can change them.", "The remaining notes are on the crystal's structure and ground state.", "r²SCAN puts Cu's and Ag's filled d levels too high, so such a compound's gap is typically 0.6 to 1.1 eV too narrow, and can close."], "structure": {"cell": {"a": 10.862, "c": 9.166}, "sites": [["Ag", "9b", 0.027, 0.6111, 0], ["Ag", "9b", 0.0453, 0.4046, 0.4709], ["Sb", "3a", 0, 0, 0.1154], ["As", "3a", 0, 0, 0.6011], ["S", "9b", 0.2137, 0.1028, 0.4823], ["S", "9b", 0.2098, 0.7704, 0.648]], "relaxed_in": "r²SCAN", "starting_structure": "a calculated one from the Materials Project"}, "values": {"gap_slope_with_pressure_meV_per_GPa": -106, "gap_slope_with_log_volume_eV": 3.22, "least_direct_gap_slope_with_log_volume_eV": 2.88, "hydrostatic_bulk_modulus_GPa": 30.3}, "ground_state": {"method": "r²SCAN", "program": "dft", "energy_above_hull_meV_per_atom": 7, "band_gap_eV": 1.25, "band_gap_with_spin_orbit_eV": 1.24, "magnetic_order": "none"}, "notes_on_the_results": {"notes": ["With 2% less and more volume (steps of 0.02 in ln V), and the shape and atoms relaxed, the pressure changes by +0.64 and −0.57 GPa, which is a bulk modulus of 30.3 GPa. Each 1% of volume changes a by 0.12% and c by 0.76%.", "The r²SCAN gap changes by −65 meV when squeezed and by +64 meV when stretched, so dE/d ln V is 3.22 eV and dE/dP is −106.2 meV per GPa.", "The least direct gap changes by −59 meV when squeezed and by +56 meV when stretched, so its dE/d ln V is 2.88 eV and its dE/dP is −94.9 meV per GPa."]}, "run_times": {"this_property": ["r²SCAN relaxation in a fixed cell, 7 runs (14 atoms, 144 k-points): from 15 s (1 step) to 42 s (5 steps) on 16 vCPUs (AMD EPYC), summing to 3.0 min.", "r²SCAN single point with band energies, 3 runs (14 atoms, 54 k-points): from 22 s (bands at 15 k-points) to 29 s (bands at 27 k-points) on 4 vCPUs (AMD EPYC), summing to 78 s.", "Together these used 54 vCPU-minutes."]}}